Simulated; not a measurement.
{"series": "GaN with 3n Mg on cation sites and n anion vacancies, in a cell of 48 formula units, stress-free", "what_changes": "the number n", "about": "These values are gathered from the members' own records, and the series may have further members that aren't given here. A pair of members is compared in the methods that have both. The methods disagree on it if two put it in opposite orders, each by more than any stated margin, and it's otherwise too close to tell if one is within that margin. Signs are counted likewise. A percentage is null where the mean size is within the margin. Agreement between methods doesn't show that they're right.", "quantities": [{"quantity": "the rock salt phase's energy over the wurtzite phase's, in meV per formula unit", "methods_and_checks": ["DFT, from structures that the learned potential PET-MAD proposed. Each semilocal functional has its own relaxations, and any other method is a single point on those of r²SCAN+rVV10. Rock salt's cations are always quasi-random. The nearest checks against measurements follow, for r²SCAN+rVV10. The dopant's share past which rock salt is lower than wurtzite, against where it first appears in films: 33% off on 4 values (mark 25%). This missed our marks. It's 49% against 35 to 40% in AlScN, 37% against 58% in ZnMgO, and 19% against 30% in AlCrN."], "members": [{"member": "n = 0 (Ga48N48)", "r²SCAN+rVV10": 891.3, "r²SCAN": 947.1, "PBEsol": 860.5, "LDA": 880.6, "HSE06": 955.1, "RPA@r²SCAN": 882.7}, {"member": "n = 1 (Ga45Mg3N47)", "r²SCAN+rVV10": 734.4, "r²SCAN": 788.7, "PBEsol": 706.8, "LDA": 720.6, "HSE06": 799.0}, {"member": "n = 2 (Ga42Mg6N46)", "r²SCAN+rVV10": 598.7, "r²SCAN": 649.4, "PBEsol": 576.4, "LDA": 585.5, "HSE06": 662.8}, {"member": "n = 3 (Ga39Mg9N45)", "r²SCAN+rVV10": 440.1, "r²SCAN": 488.6, "PBEsol": 422.4, "LDA": 424.8, "HSE06": 500.9}], "agreement": {"margin": 2.0, "all methods": {"on_each_member's_sign": {"agree": 4, "disagree": 0}, "on_each_pair's_order": {"agree": 6, "disagree": 0}}, "r²SCAN against r²SCAN+rVV10": {"on_each_member's_sign": {"agree": 4, "disagree": 0}, "on_each_pair's_order": {"agree": 6, "disagree": 0}, "mean_difference": 52.3, "mean_absolute_difference_as_percent_of_the_mean_size": 7.9, "mean_absolute_difference_in_changes_between_members_as_percent_of_their_mean_size": 1.7}, "PBEsol against r²SCAN+rVV10": {"on_each_member's_sign": {"agree": 4, "disagree": 0}, "on_each_pair's_order": {"agree": 6, "disagree": 0}, "mean_difference": -24.6, "mean_absolute_difference_as_percent_of_the_mean_size": 3.7, "mean_absolute_difference_in_changes_between_members_as_percent_of_their_mean_size": 3.0}, "LDA against r²SCAN+rVV10": {"on_each_member's_sign": {"agree": 4, "disagree": 0}, "on_each_pair's_order": {"agree": 6, "disagree": 0}, "mean_difference": -13.2, "mean_absolute_difference_as_percent_of_the_mean_size": 2.0, "mean_absolute_difference_in_changes_between_members_as_percent_of_their_mean_size": 1.0}, "HSE06 against r²SCAN+rVV10": {"on_each_member's_sign": {"agree": 4, "disagree": 0}, "on_each_pair's_order": {"agree": 6, "disagree": 0}, "mean_difference": 63.3, "mean_absolute_difference_as_percent_of_the_mean_size": 9.5, "mean_absolute_difference_in_changes_between_members_as_percent_of_their_mean_size": 0.8}}}, {"quantity": "the wurtzite phase's gap, in eV", "methods_and_checks": ["DFT, from structures that the learned potential PET-MAD proposed. Each semilocal functional has its own relaxations, and any other method is a single point on those of r²SCAN+rVV10. The gap counts a defect's level. The nearest checks against measurements follow. The HSE06 gap, against AlScN, AlBN, AlYN and ZnMgO films: 12% off on 13 values (mark 10%); the changes are 39% off; 7 of 8 go the right way. This missed our marks."], "members": [{"member": "n = 0 (Ga48N48)", "r²SCAN+rVV10": 2.37, "r²SCAN": 2.36, "PBEsol": 1.89, "LDA": 2.13, "HSE06": 3.26, "G₀W₀@r²SCAN": 3.6}, {"member": "n = 1 (Ga45Mg3N47)", "r²SCAN+rVV10": 1.13, "r²SCAN": 1.23, "PBEsol": 0.88, "LDA": 0.87, "HSE06": 1.86}, {"member": "n = 2 (Ga42Mg6N46)", "r²SCAN+rVV10": 0.74, "r²SCAN": 0.83, "PBEsol": 0.46, "LDA": 0.49, "HSE06": 1.43}, {"member": "n = 3 (Ga39Mg9N45)", "r²SCAN+rVV10": 0.85, "r²SCAN": 0.94, "PBEsol": 0.61, "LDA": 0.65, "HSE06": 1.54}], "agreement": {"margin": 0.03, "all methods": {"on_each_member's_sign": {"agree": 4, "disagree": 0}, "on_each_pair's_order": {"agree": 6, "disagree": 0}}, "r²SCAN against r²SCAN+rVV10": {"on_each_member's_sign": {"agree": 4, "disagree": 0}, "on_each_pair's_order": {"agree": 6, "disagree": 0}, "mean_difference": 0.0675, "mean_absolute_difference_as_percent_of_the_mean_size": 5.7, "mean_absolute_difference_in_changes_between_members_as_percent_of_their_mean_size": 6.4}, "PBEsol against r²SCAN+rVV10": {"on_each_member's_sign": {"agree": 4, "disagree": 0}, "on_each_pair's_order": {"agree": 6, "disagree": 0}, "mean_difference": -0.312, "mean_absolute_difference_as_percent_of_the_mean_size": 24.6, "mean_absolute_difference_in_changes_between_members_as_percent_of_their_mean_size": 14.5}, "LDA against r²SCAN+rVV10": {"on_each_member's_sign": {"agree": 4, "disagree": 0}, "on_each_pair's_order": {"agree": 6, "disagree": 0}, "mean_difference": -0.238, "mean_absolute_difference_as_percent_of_the_mean_size": 18.7, "mean_absolute_difference_in_changes_between_members_as_percent_of_their_mean_size": 3.7}, "HSE06 against r²SCAN+rVV10": {"on_each_member's_sign": {"agree": 4, "disagree": 0}, "on_each_pair's_order": {"agree": 6, "disagree": 0}, "mean_difference": 0.75, "mean_absolute_difference_as_percent_of_the_mean_size": 58.9, "mean_absolute_difference_in_changes_between_members_as_percent_of_their_mean_size": 12.4}}}, {"quantity": "the barrier to uniform reversal by the layered hexagonal structure, in meV per formula unit", "methods_and_checks": ["DFT, from structures that the learned potential PET-MAD proposed. Each semilocal functional has its own relaxations, and any other method is a single point on those of r²SCAN+rVV10. A barrier is its top over the starting state, so it leaves out the larger climb from any lower structure on the way. Barriers have no measured values. The nearest checks against measurements follow, for r²SCAN+rVV10. The steepest slope of a uniform reversal's energy against its polarisation, in stress-free cells, against alloy films' coercive fields: 4.0 times as large on 9 values (mark 50%). This missed our marks. In clamped AlScN it's 6 times. Films switch by nuclei and moving walls. That slope's relative changes, against those of coercive fields: the changes are 39% off; 12 of 14 go the right way. This met our marks."], "members": [{"member": "n = 0 (Ga48N48)", "r²SCAN+rVV10": 490.2, "r²SCAN": 495.4, "PBEsol": 468.1, "LDA": 487.0, "HSE06": 489.7, "RPA@r²SCAN": 488.3}, {"member": "n = 1 (Ga45Mg3N47)", "r²SCAN+rVV10": 419.5, "r²SCAN": 427.5, "PBEsol": 400.7, "LDA": 416.0, "HSE06": 424.8}, {"member": "n = 2 (Ga42Mg6N46)", "r²SCAN+rVV10": 355.6, "r²SCAN": 364.8, "PBEsol": 341.3, "LDA": 353.4, "HSE06": 364.1}, {"member": "n = 3 (Ga39Mg9N45)", "note": "Its own record lists a doubt. The search for electronic states lowered the top of the route by the layered hexagonal structure by 0.05 eV a cell in r²SCAN+rVV10, 0.05 eV a cell in r²SCAN and 0.21 eV a cell in HSE06. The lower energy is used, but the atoms weren't relaxed again in that state. In r²SCAN+rVV10 the top of the route by the layered hexagonal structure has almost no gap, for which the run's four k-points are few.", "r²SCAN+rVV10": 317.6, "r²SCAN": 329.2, "PBEsol": 302.1, "LDA": 311.3, "HSE06": 341.0}], "agreement": {"margin": 2.0, "all methods": {"on_each_member's_sign": {"agree": 4, "disagree": 0}, "on_each_pair's_order": {"agree": 6, "disagree": 0}}, "r²SCAN against r²SCAN+rVV10": {"on_each_member's_sign": {"agree": 4, "disagree": 0}, "on_each_pair's_order": {"agree": 6, "disagree": 0}, "mean_difference": 8.5, "mean_absolute_difference_as_percent_of_the_mean_size": 2.1, "mean_absolute_difference_in_changes_between_members_as_percent_of_their_mean_size": 3.5}, "PBEsol against r²SCAN+rVV10": {"on_each_member's_sign": {"agree": 4, "disagree": 0}, "on_each_pair's_order": {"agree": 6, "disagree": 0}, "mean_difference": -17.7, "mean_absolute_difference_as_percent_of_the_mean_size": 4.5, "mean_absolute_difference_in_changes_between_members_as_percent_of_their_mean_size": 4.6}, "LDA against r²SCAN+rVV10": {"on_each_member's_sign": {"agree": 4, "disagree": 0}, "on_each_pair's_order": {"agree": 6, "disagree": 0}, "mean_difference": -3.8, "mean_absolute_difference_as_percent_of_the_mean_size": 1.0, "mean_absolute_difference_in_changes_between_members_as_percent_of_their_mean_size": 2.2}, "HSE06 against r²SCAN+rVV10": {"on_each_member's_sign": {"agree": 4, "disagree": 0}, "on_each_pair's_order": {"agree": 6, "disagree": 0}, "mean_difference": 9.17, "mean_absolute_difference_as_percent_of_the_mean_size": 2.4, "mean_absolute_difference_in_changes_between_members_as_percent_of_their_mean_size": 12.9}}}, {"quantity": "the barrier on the lowest free path found, in meV per formula unit", "methods_and_checks": ["DFT, from structures that the learned potential PET-MAD proposed. Each semilocal functional has its own relaxations, and any other method is a single point on those of r²SCAN+rVV10. A barrier is its top over the starting state, so it leaves out the larger climb from any lower structure on the way. On a free path the rows of atoms needn't reverse in step, so its barrier depends on the cell's size. The main method is r²SCAN+rVV10. The other methods have only the saddle that is highest in the main one. Barriers have no measured values. The nearest checks against measurements follow, for r²SCAN+rVV10. The steepest slope of a uniform reversal's energy against its polarisation, in stress-free cells, against alloy films' coercive fields: 4.0 times as large on 9 values (mark 50%). This missed our marks. In clamped AlScN it's 6 times. Films switch by nuclei and moving walls. That slope's relative changes, against those of coercive fields: the changes are 39% off; 12 of 14 go the right way. This met our marks."], "members": [{"member": "n = 0 (Ga48N48)", "r²SCAN+rVV10": 126.2, "r²SCAN": 120.0, "PBEsol": 118.5, "LDA": 126.6, "HSE06": 116.4}, {"member": "n = 1 (Ga45Mg3N47)", "r²SCAN+rVV10": 100.2, "r²SCAN": 94.4, "PBEsol": 94.2, "LDA": 101.4, "HSE06": 90.7}, {"member": "n = 2 (Ga42Mg6N46)", "r²SCAN+rVV10": 93.9, "r²SCAN": 88.5, "PBEsol": 88.7, "LDA": 95.5, "HSE06": 85.9}, {"member": "n = 3 (Ga39Mg9N45)", "r²SCAN+rVV10": 84.2, "r²SCAN": 78.1, "PBEsol": 78.9, "LDA": 85.6, "HSE06": 73.6}], "agreement": {"margin": 2.0, "all methods": {"on_each_member's_sign": {"agree": 4, "disagree": 0}, "on_each_pair's_order": {"agree": 6, "disagree": 0}}, "r²SCAN against r²SCAN+rVV10": {"on_each_member's_sign": {"agree": 4, "disagree": 0}, "on_each_pair's_order": {"agree": 6, "disagree": 0}, "mean_difference": -5.88, "mean_absolute_difference_as_percent_of_the_mean_size": 5.8, "mean_absolute_difference_in_changes_between_members_as_percent_of_their_mean_size": 2.0}, "PBEsol against r²SCAN+rVV10": {"on_each_member's_sign": {"agree": 4, "disagree": 0}, "on_each_pair's_order": {"agree": 6, "disagree": 0}, "mean_difference": -6.05, "mean_absolute_difference_as_percent_of_the_mean_size": 6.0, "mean_absolute_difference_in_changes_between_members_as_percent_of_their_mean_size": 6.2}, "LDA against r²SCAN+rVV10": {"on_each_member's_sign": {"agree": 4, "disagree": 0}, "on_each_pair's_order": {"agree": 6, "disagree": 0}, "mean_difference": 1.15, "mean_absolute_difference_as_percent_of_the_mean_size": 1.1, "mean_absolute_difference_in_changes_between_members_as_percent_of_their_mean_size": 2.9}, "HSE06 against r²SCAN+rVV10": {"on_each_member's_sign": {"agree": 4, "disagree": 0}, "on_each_pair's_order": {"agree": 6, "disagree": 0}, "mean_difference": -9.48, "mean_absolute_difference_as_percent_of_the_mean_size": 9.4, "mean_absolute_difference_in_changes_between_members_as_percent_of_their_mean_size": 6.1}}}, {"quantity": "the polarisation that reverses by the layered hexagonal structure, in μC/cm²", "methods_and_checks": ["DFT, from structures that the learned potential PET-MAD proposed. Each semilocal functional has its own relaxations, and any other method is a single point on those of r²SCAN+rVV10. The nearest checks against measurements follow, for r²SCAN+rVV10. The polarisation, against the remanent one of AlScN, AlBN, AlYN, AlGdN, GaScN and ZnMgO films: 7% off on 15 values (mark 10%); the changes are 37% off; 6 of 6 go the right way. This met our marks."], "members": [{"member": "n = 0 (Ga48N48)", "r²SCAN+rVV10": 134.2, "r²SCAN": 133.5, "PBEsol": 133.7, "LDA": 136.6}, {"member": "n = 1 (Ga45Mg3N47)", "r²SCAN+rVV10": 129.8, "r²SCAN": 129.2, "PBEsol": 129.5, "LDA": 132.2}, {"member": "n = 2 (Ga42Mg6N46)", "r²SCAN+rVV10": 122.9, "r²SCAN": 122.3}, {"member": "n = 3 (Ga39Mg9N45)", "note": "No value, for a reason that its own record gives."}], "agreement": {"margin": 0.3, "all methods": {"on_each_member's_sign": {"agree": 3, "disagree": 0}, "on_each_pair's_order": {"agree": 3, "disagree": 0}}, "r²SCAN against r²SCAN+rVV10": {"on_each_member's_sign": {"agree": 3, "disagree": 0}, "on_each_pair's_order": {"agree": 3, "disagree": 0}, "mean_difference": -0.633, "mean_absolute_difference_as_percent_of_the_mean_size": 0.5, "mean_absolute_difference_in_changes_between_members_as_percent_of_their_mean_size": 0.9}, "PBEsol against r²SCAN+rVV10": {"on_each_member's_sign": {"agree": 2, "disagree": 0}, "on_each_pair's_order": {"agree": 1, "disagree": 0}, "mean_difference": -0.4, "mean_absolute_difference_as_percent_of_the_mean_size": 0.3, "mean_absolute_difference_in_changes_between_members_as_percent_of_their_mean_size": 4.5}, "LDA against r²SCAN+rVV10": {"on_each_member's_sign": {"agree": 2, "disagree": 0}, "on_each_pair's_order": {"agree": 1, "disagree": 0}, "mean_difference": 2.4, "mean_absolute_difference_as_percent_of_the_mean_size": 1.8, "mean_absolute_difference_in_changes_between_members_as_percent_of_their_mean_size": 0.0}}}]}